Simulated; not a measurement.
{"formula": "Dy2O3", "space_group": "P-3m1", "property": "phonon spectrum", "method": {"name": "harmonic phonons by finite displacements in r²SCAN", "program": "Our DFT code for the forces and phonopy 4.13 for the interpolation, with our own scripts for the force constants and sums", "known_error": "In our tests of r²SCAN on insulators without moments, the highest optical frequency at Γ, without any longitudinal shift, was typically 1.3% from the measured one (91 crystals) and the entropy at 298 K 1.2% (62), with nine in ten within about 6 and 4%, but one soft polar mode was 30% too low."}, "notes": ["The force constants are from frozen waves at 13 distinct wavevectors, on a superlattice that is at least 14 Å across.", "The LO–TO splitting is from Born charges and ε∞ found by perturbation theory in our DFT code with r²SCAN.", "The optical frequencies at Γ are without the shift of the longitudinal modes.", "The sums over the modes are given whether or not the crystal survives to each temperature, and leave out anharmonicity and thermal expansion.", "The sums also lack the part of the 4f electrons that are held in the core.", "An instability between the calculated wavevectors could be missed, as could a weak one to a uniform strain.", "The Debye temperature is that of a Debye spectrum with the same mean frequency, and can lie far from the usual one, which rests on the sound waves.", "The dispersion's lines are in the reciprocal axes of the conventional cell, and run from Γ up to the wave that doubles the primitive cell. A point with * is interpolated, which is least sure for the lowest branches, and can make a real mode imaginary. At ζ = 0 the longitudinal modes have their shift for that direction.", "Our tests of these vibrations against measurement had no crystal with a partly filled 4f shell in the core.", "The remaining notes are on the crystal's structure and ground state.", "Dy is calculated as trivalent, with its 4f electrons held in the core, so their moment and levels are left out. Its PAW file is pslibrary's, regenerated with an added f projector that was set by agreement with VASP.", "The gap in r²SCAN is usually too narrow, but the 4f levels that are left out, above all Pr's and Tb's, can really lie inside a wide gap, and make the real one narrower still."], "caution": "The crystal's structure or ground state is in some doubt; see the notes after the results.", "structure": {"cell": {"a": 3.656, "c": 5.808}, "sites": [["Dy", "2d", "1/3", "2/3", 0.2491], ["O", "1a", 0, 0, 0], ["O", "2d", "1/3", "2/3", 0.6459]], "relaxed_in": "r²SCAN", "starting_structure": "a calculated one from the Open Quantum Materials Database"}, "values": {"has_imaginary_modes": false, "highest_frequency_cm-1": 631, "optical_frequencies_at_gamma_cm-1": [107, 107, 193, 220, 220, 243, 467, 467, 484, 494, 515, 515], "highest_longitudinal_frequency_at_gamma_cm-1": 631, "frequencies_at_zone_boundary_cm-1": {"A": [63, 63, 96, 96, 107, 147, 224, 224, 458, 458, 463, 485, 520, 520, 554], "L": [72, 90, 112, 123, 142, 235, 264, 267, 305, 394, 419, 420, 519, 565, 612], "M": [79, 115, 116, 122, 163, 222, 241, 268, 344, 355, 419, 440, 518, 578, 599]}, "dispersion_cm-1": {"(ζ, 0, 0)": {"ζ = 0": [0, 0, 0, 107, 107, 193, 220, 243, 343, 467, 484, 494, 515, 515, 631], "ζ = 1/8*": [32, 37, 70, 108, 121, 188, 228, 257, 335, 441, 462, 479, 514, 552, 627], "ζ = 1/4": [58, 70, 115, 115, 158, 178, 243, 286, 312, 384, 444, 464, 517, 574, 616], "ζ = 3/8*": [74, 95, 121, 128, 165, 202, 259, 262, 329, 359, 426, 448, 519, 580, 604], "ζ = 1/2": [79, 115, 116, 122, 163, 222, 241, 268, 344, 355, 419, 440, 518, 578, 599]}, "(ζ, ζ, 0)": {"ζ = 0": [0, 0, 0, 107, 107, 193, 220, 243, 343, 467, 484, 494, 515, 515, 631], "ζ = 1/6*": [53, 86, 114, 141, 152, 176, 253, 300, 300, 371, 446, 457, 516, 578, 609], "ζ = 1/4": [75, 100, 120, 157, 160, 194, 260, 266, 325, 370, 427, 433, 527, 581, 590], "ζ = 1/3*": [82, 109, 109, 165, 165, 193, 257, 257, 331, 403, 403, 420, 534, 581, 581], "ζ = 1/2": [79, 115, 116, 122, 163, 222, 241, 268, 344, 355, 419, 440, 518, 578, 599]}, "(0, 0, ζ)": {"ζ = 0": [0, 0, 0, 107, 107, 193, 220, 220, 462, 467, 467, 484, 515, 515, 553], "ζ = 1/8*": [22, 22, 32, 106, 106, 189, 221, 221, 462, 466, 466, 484, 516, 516, 553], "ζ = 1/4": [42, 42, 63, 103, 103, 176, 222, 222, 463, 463, 463, 484, 518, 518, 553], "ζ = 3/8*": [57, 57, 92, 98, 98, 159, 223, 223, 459, 459, 463, 485, 520, 520, 554], "ζ = 1/2": [63, 63, 96, 96, 107, 147, 224, 224, 458, 458, 463, 485, 520, 520, 554]}}, "density_of_states": {"bin_width_cm-1": 40, "percent_of_modes": [1, 6, 15, 9, 7, 5, 11, 4, 3, 5, 9, 6, 4, 4, 9, 4]}, "mean_frequency_cm-1": 302, "mean_frequency_by_element_cm-1": {"Dy": 143, "O": 409}, "debye_temperature_of_the_mean_frequency_K": 580, "widest_gap_cm-1": 0, "zero_point_energy_meV_per_atom": 56.2, "vibrational_free_energy_meV_per_atom": {"50 K": 56, "100 K": 54, "200 K": 42, "298 K": 21, "600 K": -79, "1000 K": -268}, "vibrational_entropy_J_per_K_mol_atoms": {"50 K": 2.1, "100 K": 6.9, "200 K": 16.0, "298 K": 23.5, "600 K": 39.0, "1000 K": 51.3}, "isochoric_heat_capacity_J_per_K_mol_atoms": {"50 K": 4.3, "100 K": 9.7, "200 K": 16.8, "298 K": 20.3, "600 K": 23.6, "1000 K": 24.4}, "isochoric_specific_heat_at_298_K_J_per_g_K": 0.272, "mean_on_site_force_constant_N_per_m": {"Dy": 260, "O": 176}, "rms_displacement_along_one_axis_at_298_K_Å": {"Dy": 0.069, "O": 0.085}, "rms_displacement_along_one_axis_at_0_K_Å": {"Dy": 0.03, "O": 0.056}, "rms_displacement_by_axis_at_298_K_Å": {"Dy": {"c": 0.067, "perpendicular to c": 0.07}, "O": {"c": 0.084, "perpendicular to c": 0.085}}}, "measured": ["Measured on Dy2O3 (Mn2O3 type, Ia-3): Debye temperature 377.9 K (polycrystal, 298 K, from elastic constants).", "Measured on Dy2O3 (Ia-3): heat capacity 116.3 J/(mol K), or 23.26 J/(K·mol of atoms) (298 K).", "Measured on Dy2O3 (Ia-3): heat capacity 116.3 J/(mol K), or 23.26 J/(K·mol of atoms) (298.15 K, evaluated compilation).", "Measured on Dy2O3 (Ia-3): heat capacity 116.3 J/(mol K) (298.15 K, evaluated compilation).", "Measured on Dy2O3 (Ia-3): highest zone-centre phonon 589 cm⁻¹ (powder, Raman).", "Measured on Dy2O3 (Ia-3): standard entropy 149.8 J/(mol K) (298.15 K, evaluated compilation).", "Measured on Dy2O3 (cubic, Ia-3): standard entropy 149.8 J/(mol K) (298 K).", "Measured on Dy2O3 (C-type, Ia-3): standard entropy 149.8 J/(mol K) (298.15 K)."], "ground_state": {"method": "r²SCAN", "program": "our DFT code", "energy_above_hull_meV_per_atom": 44, "magnetic_order_without_4f_moments": "none"}, "notes_on_the_results": {"notes": ["The zone's boundary is listed only where a wave doubles the cell. The softest mode there has 94% of its kinetic energy on Dy, and moves the atoms mostly perpendicular to c. Dy moves furthest.", "The spectrum has no gap wider than 6 cm⁻¹.", "The remaining notes are on the crystal's structure and ground state.", "The crystal lies 44 meV per atom above another structure of this formula, one from the Materials Project in space group Ia-3."]}, "run_times": {"this_property": ["Our DFT code, r²SCAN single point, 66 runs: from 6 s (5 atoms, 192 k-points) to 37 s (20 atoms, 48 k-points) on 4 vCPUs (AMD EPYC), summing to 26 min.", "Our DFT code, r²SCAN DFPT permittivity and Born charges with their ground state (5 atoms, 196 k-points, 256-point k-mesh for the field's response in a reduced basis, 864-point k-mesh for the sum of the electric susceptibility): 68 s on 4 vCPUs (AMD EPYC).", "phonopy, phonon spectrum and thermal properties from given force constants (5 atoms): 3 s on 4 vCPUs (Intel Xeon).", "phonopy, phonon density of states from given force constants (5 atoms): 2 s on 4 vCPUs (Intel Xeon).", "phonopy, phonon dispersion from given force constants (5 atoms): 1 s on 4 vCPUs (Intel Xeon).", "Together these used 1.8 vCPU-hours."]}}